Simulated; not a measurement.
{"formula": "CuAlSnS4", "space_group": "Imma", "property": "band gap", "method": {"name": "HSE06, without phonons or spin–orbit coupling, but for the values that name the coupling", "program": "dft", "known_error": "In our tests on 80 compounds of Cu or Ag, HSE06 missed the measured gap by 0.35 eV on average, and was usually too narrow."}, "notes": ["HSE06's band edges were sought on its k-mesh, at points where the ground state's bands lie at or near their edges, and where its own levels pointed to a narrower gap. So a place that symmetry doesn't fix is usually taken from those bands, and is only rough.", "The change that spin–orbit coupling makes to the gap is from HSE06 made self-consistent with it.", "Coordinates of k are in the reciprocal axes of the conventional cell."], "values": {"band_gap_eV": 1.46, "gap_type": "indirect", "valence_top_at": "near k = (0.2, 0.13, 0.33)", "conduction_bottom_at": "Γ", "least_direct_gap_eV": 1.52, "least_direct_gap_at": "Γ", "band_gap_with_spin_orbit_eV": 1.46, "least_direct_gap_with_spin_orbit_eV": 1.52}, "structure": {"cell": {"a": 7.151, "b": 7.288, "c": 10.189}, "sites": [["Cu", "4e", 0, 0.25, 0.6333], ["Al", "4c", 0.25, 0.25, 0.25], ["Sn", "4a", 0, 0, 0], ["S", "8h", 0, 0.0212, 0.2492], ["S", "8i", 0.2493, 0.25, 0.4903]], "relaxed_in": "r²SCAN", "starting_structure": "a calculated one from the Materials Project"}, "ground_state": {"method": "r²SCAN", "program": "dft", "energy_above_hull_meV_per_atom": 0, "band_gap_eV": 0.86, "band_gap_with_spin_orbit_eV": 0.85, "magnetic_order": "none"}, "notes_on_the_results": {"notes": ["At their nearest, the two edges' k-points lie 0.29 Å⁻¹ apart."]}, "run_times": {"this_property": ["HSE06 single point with band energies, 2 runs (14 atoms): 17 s (16 k-points, bands at 1 k-point) and 33 s (4×4×4 k-mesh, bands at 3 k-points) on 16 vCPUs (AMD EPYC).", "HSE06+SOC single point with band energies (14 atoms, 16 k-points, bands at 1 k-point): 91 s on 16 vCPUs (AMD EPYC).", "Together these used 38 vCPU-minutes."]}}